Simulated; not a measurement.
{"formula": "Ag2CdSiTe2Se2", "space_group": "Fmm2", "property": "surface energy and band edges", "of": {"face": "(1 0 1)", "terminations": ["Se, with CdSi at 2.31 Å beneath it as cut", "2 Te, with Se at 0.12 Å beneath it as cut"]}, "method": {"name": "r²SCAN+rVV10 on a slab, with HSE06 for the band edges that are marked so", "program": "dft", "known_error": "In our tests on ten faces, ionisation energies were on average 0.4 eV off in HSE06 and 0.8 in r²SCAN, and up to 1.1 and 1.7 too low (MgO), and seven faces' affinities 0.3 and 0.4 eV off on average, and up to 0.9 and 1.2; the surface energy is untested."}, "notes": ["The cut breaks 3.1 Ag–Se (2.62 Å), 3.1 Ag–Te (2.76 Å) and 3.1 Cd–Se (2.74 Å) bonds per nm², for the two new faces together.", "The slab's two sides differ, so its energy and stress are their means, and any pair of numbers is in the order of the terminations.", "The slab is bare and stoichiometric. A learned potential (PET-OMat) chose its cut and starting positions, from which r²SCAN+rVV10 relaxed it, with its middle held. A reconstruction may have been missed.", "The values leave out spin–orbit coupling.", "The remaining notes are on the crystal's structure and ground state.", "r²SCAN+rVV10 puts Cu's and Ag's filled d levels too high, so such a compound's gap is typically 0.6 to 1.1 eV too narrow, and can close."], "caution": "Some of these results are doubtful; see the notes after them.", "values": {"mean_surface_energy_J_per_m2": 0.45, "ionisation_energy_eV": [6.0, 5.21], "electron_affinity_eV": [5.57, 4.78], "ionisation_energy_hse06_eV": [6.32, 5.53], "electron_affinity_hse06_eV": [5.4, 4.6], "mean_tensile_surface_stress_averaged_over_directions_N_per_m": 0.0, "outer_atoms_move_out_from_slab_middle_A": [{"Se": 0.07}, {"Te": 0.34}]}, "structure": {"cell": {"a": 8.439, "b": 8.712, "c": 12.215}, "sites": [["Ag", "8b", 0.25, 0.25, 0], ["Cd", "4a", 0, 0, 0.2311], ["Si", "4a", 0, 0, 0.7289], ["Te", "8c", 0, 0.2275, 0.8553], ["Se", "8d", 0.2205, 0, 0.6175]], "relaxed_in": "r²SCAN+rVV10", "starting_structure": "a calculated one from the Open Quantum Materials Database", "slab": {"atoms": 40, "thickness_A": 17.4, "surface_cell": {"a": 7.42, "b": 8.71, "gamma": 90.0}}}, "ground_state": {"method": "r²SCAN+rVV10", "program": "dft", "energy_above_hull_meV_per_atom": 70, "magnetic_order": "none"}, "notes_on_the_results": {"notes": ["Relaxing moves Ag atoms by up to 1.1 Å, so the values are of a face that has rearranged, and may no longer end as it was cut."]}, "run_times": {"this_property": ["The learned potential PET-OMat, first guess at the structure, which DFT may not use (8 atoms): 13 s on 4 vCPUs (AMD EPYC).", "The learned potential PET-OMat, screening and relaxations of candidate slabs, 4 runs (at most 128 atoms): from 61 s (1 face) to 4.8 min (13 faces) on 16 vCPUs (AMD EPYC), summing to 8.7 min.", "r²SCAN+rVV10 single point, 26 runs: from 15 s (32 atoms, 6 k-points, cell with vacuum) to 7.2 min (96 atoms, 25 k-points, cell with vacuum) on 16 vCPUs (AMD EPYC), summing to 44 min.", "r²SCAN+rVV10 single point, 5 runs: from 20 s (8 atoms, 150 k-points) to 58 s (16 atoms, 80 k-points) on 4 vCPUs (AMD EPYC), summing to 3.0 min.", "r²SCAN+rVV10 relaxation in a fixed cell, 5 runs (cell with vacuum): from 36 s (24 atoms, 9 k-points, 6 steps) to 2.6 min (48 atoms, 8 k-points, 12 steps) on 16 vCPUs (AMD EPYC), summing to 6.7 min.", "r²SCAN+rVV10 single point with band energies, 2 runs (cell with vacuum): 74 s (40 atoms, 16 k-points, bands at 16 k-points) and 2.0 min (48 atoms, 15 k-points, bands at 17 k-points) on 16 vCPUs (AMD EPYC).", "r²SCAN+rVV10 single point with band energies, 2 runs (8 atoms, bands at 1 k-point): 12 s (75 k-points) and 14 s (5×5×5 k-mesh) on 4 vCPUs (AMD EPYC).", "HSE06 single point with band energies (8 atoms, 75 k-points, bands at 2 k-points): 30 s on 16 vCPUs (AMD EPYC).", "HSE06 single point (8 atoms, 75 k-points): 1.7 min on 16 vCPUs (AMD EPYC).", "HSE06 single point, 2 runs (6 k-points, cell with vacuum): 75 s (24 atoms) and 6.0 min (32 atoms) on 16 vCPUs.", "Together these used 19 vCPU-hours.", "These runs were for 6 cuts of its faces together."]}}